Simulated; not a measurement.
{"formula": "In2O3", "space_group": "Ia-3", "property": "the electronic permittivity and Born charges in a chosen functional, on the same structure", "method": {"name": "the electrons' response, starting from the crystal as relaxed in r²SCAN", "program": "our DFT code", "settings": {"functional": "hse06"}, "run_in": "HSE06", "by_quantity": ["birefringence: HSE06, on the structure from r²SCAN, of the electrons alone, at long wavelengths; in size", "electronic permittivity: HSE06, on the structure from r²SCAN", "refractive index: HSE06, on the structure from r²SCAN, of the electrons alone, at long wavelengths"], "in_general": "Perturbation theory in the chosen functional, with no U, gives the electrons' response to a uniform field, with local fields and exchange and correlation. The structure and magnetic order stay the ground state's, so a difference between functionals is the electrons' alone. Against about 20 crystals' measurements, the mean permittivity in PBEsol was typically 10% high, in r²SCAN 4% high and in HSE06 2% off, more at narrow gaps. Our DFT code, or in a repeat VASP, gives the permittivity and the Born charges, and our own scripts impose the crystal's symmetry and the charges' sum rule, and take square roots for the indices."}, "caution": "Some of these results are doubtful; see the notes after them.", "values": {"electronic_permittivity_in_HSE06": 4.04, "refractive_index_in_HSE06": 2.01, "birefringence_in_HSE06": 0}, "structure": {"cell": {"a": 10.158}, "sites": [["In", "8a", 0, 0, 0], ["In", "24d", 0.2839, 0, 0.25], ["O", "48e", 0.0954, 0.1401, 0.6321]], "relaxed_in": "r²SCAN", "starting_structure": "a measured one from the Crystallography Open Database"}, "notes_on_the_results": {"notes": ["Our DFT code calculated the response to a field by perturbation theory in HSE06, on the structure from r²SCAN. The field's k-mesh was a little too coarse. So the response is corrected by two thirds of the change that r²SCAN shows from that mesh to a converged one, since HSE06's electronic permittivity changed by about that share in our tests. Uncorrected, its mean is 3.98.", "Electronic permittivity ε∞, with the ions held: 4.04. Well below the gap and above the vibrations, the mean gives a refractive index of 2.010.", "Born charges in e, as means over directions: In1 +3.29 (principal values +2.67, +3.60 and +3.60), In2 +3.29 (principal values +3.03, +3.23 and +3.62), O −2.20 (principal values −2.53, −2.05 and −2.01)."], "on_the_method": {"caveats": ["Our DFT code calculated the response to a field by perturbation theory in HSE06, on the structure from r²SCAN. The field's k-mesh was a little too coarse. So the response is corrected by two thirds of the change that r²SCAN shows from that mesh to a converged one, since HSE06's electronic permittivity changed by about that share in our tests."]}}, "run_times": {"this_calculation": ["Our DFT code, HSE06 single point (40 atoms, 2×2×2 k-mesh): 55 s on 16 vCPUs (Intel Xeon).", "Our DFT code, HSE06 DFPT permittivity and Born charges with their ground state (40 atoms, 2×2×2 k-mesh): 4.5 min on 32 vCPUs (AMD EPYC).", "Our DFT code, r²SCAN DFPT permittivity and Born charges with their ground state, 2 runs (40 atoms): 41 s (2×2×2 k-mesh) and 7.2 min (3×3×3 k-mesh, 6×6×6 k-mesh for the field's response in a reduced basis) on 16 vCPUs.", "Together these used 4.8 vCPU-hours."]}}